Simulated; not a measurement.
{"material": "Ruddlesden–Popper Ba₂HfO₄, as a (001) film at +2% biaxial strain", "wanted": "its permittivity, soft modes and gap, as a capacitor's dielectric", "series": ["Ruddlesden–Popper A₂HfO₄, as a (001) film at +2% biaxial strain: A changes", "Ruddlesden–Popper Ba₂MO₄, as a (001) film at +2% biaxial strain: M changes", "Ruddlesden–Popper Ba₂HfO₄, as a (001) film under biaxial strain: the strain changes", "Ruddlesden–Popper Baₙ₊₁HfₙO₃ₙ₊₁, as a (001) film at +2% biaxial strain: n changes"], "method": "Plane-wave PAW DFT in VASP 6.6.1 (a patched build, r10), at 0 K and without spin, in a neutral periodic cell, Ba₈Hf₄O₁₆. It has a cutoff of 600 eV, mostly the GW potentials, a correction for Pulay stress, and 8 k-points, moved a quarter of a step off Γ. The learned potential PET-MAD searched for distortions from 33 shaken starts, and PBEsol relaxed its lowest minimum. Each functional relaxed the atoms and the lattice itself, and went on downhill wherever a vibration at Γ was unstable, alone or with a strain, whose stiffness was taken from the learned potential. So only distortions with this cell's period were tried. The film is a bulk cell with no surfaces, which can stretch and shear out of its plane. Its strain is counted from the stress-free cell's lattice in the same functional, made tetragonal at its own volume, and is positive in tension. Force constants are by central differences: along all 81 directions in PBEsol, and along the soft and polar ones (24 in r²SCAN+rVV10 and 24 in the LDA) in the others, with PBEsol's between the rest. Optical permittivities and Born charges are by perturbation theory, which VASP doesn't have for meta-GGAs. So each permittivity that is labelled r²SCAN+rVV10 has that functional's structure and forces, but PBEsol's optical part and Born charges on that structure. For fields of 1 MV/cm, the atoms are relaxed at fixed strain under the field's forces on their zero-field Born charges, with the symmetry that the field leaves. Gaps are on a finer mesh through Γ. A hybrid's is for the r²SCAN+rVV10 structure, as PBEsol's gap there plus the hybrid's change from it on a coarse mesh. The dielectric-dependent hybrid is PBE0 with its share of exact exchange set to 1 over PBEsol's mean optical permittivity there.", "definitions": "Permittivities are relative and at fixed strain, for one domain with classical ions at 0 K, and have no part from moving walls, hopping defects or carriers. a, b and c are the conventional axes of the ideal Ruddlesden–Popper structure, as this cell deforms them. Where it shears them, values along a, b and c are along the three perpendicular directions that lie nearest to them. A mean is a third of the trace. A numerical range is for every force constant being 0.1 eV/Å² stiffer or softer, and a permittivity is given as over a value where a direction that carries a dipole is too flat to resolve. The permittivity between two fields is the change in electric displacement over the change in field, each applied to the relaxed cell. An axis's soft mode is the lowest transverse vibration that gives at least a tenth of the ions' permittivity along it, or else the one that gives most. Where several give about a tenth, a slight change in the forces can change which that is. Even with no strain, a film's plane can split equal vibrations, and so their share. A negative frequency is an imaginary one. A polar distortion is one that allows a polarisation which the ions on their ideal sites wouldn't, and may be only a dopant's off-centring. Shifts are from the nearest ideal sites, less the anions' mean shift. Their polarisation has no part from the electrons, and includes that of the atoms that move around a dopant or vacancy, which isn't ferroelectricity. Space groups hold within 0.012 Å, and coordinations are Hoppe's effective ones. A cell's framework is the bonds of the cations on Hf's sites, up to 1.3 times each one's mean length. The cell counts as its phase while it keeps most of the ideal framework's bonds, gains few others, and keeps roughly its shape, so it may be tilted, distorted, or rebuilt around a dopant.", "known_errors": ["Against measurements, where the first method is judged by marks that were set beforehand. In these checks alone, a cell with any polar distortion counts as having a 1/ε of 0, since none of the measured crystals is ferroelectric.", "1/ε of zirconates, hafnates, scandates and like perovskites at room temperature, in r²SCAN+rVV10, PBEsol and the LDA: 22 values are off by a mean 10%, 13% and 11%, or with signs −2.5%, −8% and −2.3% (mark 20%). That passes.", "1/ε between undoped oxides or their axes, in r²SCAN+rVV10, PBEsol and the LDA: 20 changes are off by 23%, 24% and 26% of their mean size (mark 50%); the sign is right in 20, 20 and 20 of 20 (mark 80%). That passes. Scored again afterwards, with each polar cell's own permittivity: 20 changes are off by 24%, 26% and 26% of their mean size; the sign is right in 20, 19 and 20 of 20.", "Anatase's soft mode under strain, with no measurement on strained rutile, in r²SCAN+rVV10, PBEsol and the LDA: 3 changes are off by 113%, 121% and 62% of their mean size (mark 50%); the sign is right in 3, 3 and 3 of 3 (mark 100%). That misses.", "The permittivity in a field has no check against measurements for such oxides.", "Undoped oxides' soft modes at room temperature, in r²SCAN+rVV10, PBEsol and the LDA: 11 values are off by a mean 17%, 27% and 15%, or with signs −14%, −27% and −9% (mark 15%). That misses.", "Lattice constants from rutile to RuO₂, IrO₂ and SnO₂, in r²SCAN+rVV10, PBEsol and the LDA: 6 changes are off by 10%, 17% and 16% of their mean size (mark 20%); the sign is right in 6, 6 and 6 of 6 (mark 100%). That passes.", "Undoped oxides' lattice constants at room temperature, in r²SCAN+rVV10, PBEsol and the LDA: 12 values are off by a mean 0.2%, 0.3% and 1.2%, or with signs −0.2%, −0.3% and −1.2% (mark 0.5%). That passes.", "Undoped oxides' optical permittivity, which for the first method is PBEsol's on its structure, in r²SCAN+rVV10, PBEsol and the LDA: 7 values are off by a mean 15%, 16% and 15%, or with signs 15%, 16% and 15% (mark 10%). That misses.", "Undoped oxides' gaps, mostly optical ones, in HSE06, the dielectric-dependent hybrid, r²SCAN+rVV10, PBEsol and the LDA: 18 values are off by a mean 8%, 6%, 29%, 42% and 40%, or with signs −2.6%, 3.0%, −29%, −42% and −40% (mark 10%); 11 changes are off by 38%, 20%, 38%, 48% and 43% of their mean size (mark 50%); the sign is right in 10, 11, 10, 9 and 10 of 11 (mark 80%). That passes.", "A ferroelectric cell's permittivity is that of one frozen domain. So a dopant or strain that makes it more polar can lower it here, and yet raise it at room temperature, by bringing the Curie point nearer. No such permittivity has a check against measurements.", "A finer k-mesh moved a soft mode's force constant by up to 0.1 eV/Å² in rutile, anatase and SrTiO₃, which is about 3% of a permittivity of 100, and 30% of one of 1,000. Equivalent axes can differ by as much. Four cases were repeated whole on finer meshes, which moved their gaps by under 1%.", "In the first 63 repeats in Quantum ESPRESSO, with other potentials, PBEsol's 1/ε differed by a median 3%. Soft crystals differed more: KTaO₃'s permittivity was about 330 here and 2,500 there, and BaO's 109 and 75.", "The learned potential slightly favours polar forms. Of the first 135 cells that were searched again from another seed, two ended lower, by 1 and 4 meV per formula unit. "], "static_permittivity_normal_to_the_film": {"r²SCAN+rVV10": 16.8, "PBEsol": 17.9, "LDA": 17.0}, "static_permittivity_along_a_b_c": {"r²SCAN+rVV10": [51.4, 51.4, 16.8], "PBEsol": [57.2, 57.2, 17.9], "LDA": [54.1, 54.1, 17.0]}, "mean_static_permittivity": {"r²SCAN+rVV10": 39.9, "PBEsol": 44.1, "LDA": 41.7}, "optical_permittivity_along_a_b_c": {"PBEsol on the r²SCAN+rVV10 structure": [4.36, 4.36, 4.53], "PBEsol": [4.36, 4.36, 4.53], "LDA": [4.38, 4.38, 4.55]}, "normal to the film": {"static_permittivity's_numerical_range": {"r²SCAN+rVV10": [16.7, 17.0], "PBEsol": [17.7, 18.1], "LDA": [16.8, 17.2]}, "permittivity_between_fields_of_±1_MV_per_cm": {"r²SCAN+rVV10": 16.9, "PBEsol": 17.9, "LDA": 17.0}, "polarisation_gained_in_each_field_uC_per_cm2": {"r²SCAN+rVV10": [1.4, 1.4], "PBEsol": [1.49, 1.49], "LDA": [1.42, 1.42]}, "energy_stored_in_each_field_J_per_cm3": {"r²SCAN+rVV10": [0.7, 0.7], "PBEsol": [0.75, 0.75], "LDA": [0.71, 0.71]}}, "soft_mode_along_a_b_c_per_cm": {"r²SCAN+rVV10": [91, 91, 143], "PBEsol": [87, 87, 138], "LDA": [90, 90, 145]}, "its_share_of_the_ions'_permittivity": {"r²SCAN+rVV10": [0.69, 0.69, 0.35], "PBEsol": [0.64, 0.64, 0.38], "LDA": [0.65, 0.65, 0.36]}, "the_cell's_lowest_and_highest_optical_vibration_per_cm": {"PBEsol": [40, 734]}, "gap_eV": {"r²SCAN+rVV10": 3.84, "PBEsol": 3.26, "LDA": 3.18, "HSE06": 4.91, "dielectric-dependent hybrid": 5.44}, "dielectric-dependent_hybrid's_share_of_exact_exchange": 0.227, "space_group": {"r²SCAN+rVV10": "I4/mmm", "PBEsol": "P4_2/ncm", "LDA": "P4_2/ncm"}, "a_b_c_A": {"r²SCAN+rVV10": [4.235, 4.235, 13.262], "PBEsol": [4.232, 4.232, 13.151], "LDA": [4.197, 4.197, 13.038]}, "angles_deg": {"r²SCAN+rVV10": [90.0, 90.0, 90.0], "PBEsol": [90.0, 90.0, 90.0], "LDA": [90.0, 90.0, 90.0]}, "volume_per_formula_unit_A3": {"r²SCAN+rVV10": 118.94, "PBEsol": 117.77, "LDA": 114.85}, "mean_polar_shift_of_Hf_along_a_b_c_A": {"r²SCAN+rVV10": [0.0, 0.0, 0.0], "PBEsol": [0.0, 0.0, 0.0], "LDA": [0.0, 0.0, 0.0]}, "mean_angle_at_the_anions_that_join_octahedra_deg": {"r²SCAN+rVV10": 180.0, "PBEsol": 176.9, "LDA": 176.8}, "saddles_that_it_left": {"PBEsol": ["I4/mmm, with a vibration of 41i per cm, for a gain of 2.08 meV per formula unit"]}, "as_a_film": {"normal_along_a_b_c": [0.0, 0.0, 1.0], "mean_stress_in_the_plane_GPa": {"r²SCAN+rVV10": 4.8, "PBEsol": 4.4, "LDA": 4.8}, "energy_over_the_stress-free_cell_meV_per_formula_unit": {"r²SCAN+rVV10": 73.2, "PBEsol": 67.1, "LDA": 71.7}}, "what_explains_them_in_r²SCAN+rVV10": {"by_element": {"Ba": {"mean_bond_A": 2.868, "shortest_bond_A": 2.603, "coordination": 8.4, "largest_shift_A": 0.06, "mean_PBEsol_born_charge_along_a_b_c_e": [2.52, 2.52, 3.03]}, "Hf": {"mean_bond_A": 2.105, "shortest_bond_A": 2.082, "coordination": 6.0, "largest_shift_A": 0.0, "mean_PBEsol_born_charge_along_a_b_c_e": [5.58, 5.58, 5.2]}, "O": {"largest_shift_A": 0.03, "mean_PBEsol_born_charge_along_a_b_c_e": [-2.66, -2.66, -2.81]}}, "framework's_bonds": {"ideal": 24, "lost": 0, "new": 0}, "valence_edge": {"over_the_mean_potential_at_the_oxygen_cores_eV": 121.65, "elements'_shares": {"O": 0.92, "Ba": 0.05}}, "conduction_edge": {"over_the_mean_potential_at_the_oxygen_cores_eV": 125.48, "elements'_shares": {"Ba": 0.93, "O": 0.07}}}, "changes": {"from": "Ruddlesden–Popper Ba₂HfO₄, as a (001) film at 0% biaxial strain", "1000 over the static permittivity normal to the film": {"r²SCAN+rVV10": 4.1, "PBEsol": 5.1, "LDA": 5.5, "methods_agree_on_the_sign": "yes"}, "1000 over the mean static permittivity": {"r²SCAN+rVV10": -12.0, "PBEsol": -6.1, "LDA": -6.2, "methods_agree_on_the_sign": "yes"}, "the permittivity between fields of ±1 MV/cm normal to the film": {"r²SCAN+rVV10": -1.2, "PBEsol": -1.8, "LDA": -1.8, "methods_agree_on_the_sign": "yes"}, "the gap, in eV": {"r²SCAN+rVV10": 0.07, "PBEsol": -0.11, "LDA": -0.11, "HSE06": 0.01, "dielectric-dependent hybrid": 0.04, "methods_agree_on_the_sign": "no"}}, "wholly_in_r²SCAN+rVV10": {"method": "The same structure and force constants, with r²SCAN+rVV10's own optical permittivity and Born charges, from finite fields on a k-mesh of their own. In tests in PBEsol, such meshes made the optical permittivity 2 to 3% too low.", "static_permittivity_along_a_b_c": [49.9, 49.9, 16.3], "optical_permittivity_along_a_b_c": [4.0, 4.0, 4.17]}, "r²SCAN+rVV10_structure": {"cell_A": [[4.235, 4.235, 0.0], [4.235, -4.235, 0.0], [0.0, 0.0, -13.262]], "fractional_positions": {"Ba": "0.0000 0.5000 0.1467; 0.0000 0.5000 0.8533; 0.5000 0.0000 0.1467; 0.5000 0.0000 0.8533; 0.0000 0.0000 0.6467; 0.0000 0.0000 0.3533; 0.5000 0.5000 0.6467; 0.5000 0.5000 0.3533", "Hf": "0.0000 0.5000 0.5000; 0.5000 0.0000 0.5000; 0.0000 0.0000 0.0000; 0.5000 0.5000 0.0000", "O": "0.0000 0.5000 0.6570; 0.0000 0.5000 0.3430; 0.2500 0.2500 0.5000; 0.0000 0.0000 0.1570; 0.0000 0.0000 0.8430; 0.5000 0.0000 0.6570; 0.5000 0.0000 0.3430; 0.2500 0.2500 0.0000; 0.2500 0.7500 0.5000; 0.2500 0.7500 0.0000; 0.7500 0.2500 0.5000; 0.7500 0.7500 0.5000; 0.5000 0.5000 0.1570; 0.5000 0.5000 0.8430; 0.7500 0.7500 0.0000; 0.7500 0.2500 0.0000"}}, "notes_on_the_results": {"doubts": ["The functionals end in different space groups, which adds to their differences."]}, "run_times": ["a search with the learned potential PET-MAD, 2 runs (28 atoms): 64 to 84 s each on 16 vCPUs (AMD EPYC).", "PBEsol relaxation in VASP, 5 runs (28 atoms): 283 to 818 s each on 16 vCPUs (AMD EPYC, Intel Xeon).", "PBEsol forces on displaced atoms in VASP, 4 runs (28 atoms): 665 to 1,181 s each on 16 vCPUs (AMD EPYC, Intel Xeon).", "r²SCAN+rVV10 relaxation in VASP, 3 runs (28 atoms): 1,277 to 2,043 s each on 16 vCPUs (AMD EPYC, Intel Xeon).", "PBEsol permittivity and Born charges by perturbation theory in VASP, 3 runs (28 atoms): 949 to 1,397 s each on 16 vCPUs (AMD EPYC, Intel Xeon).", "r²SCAN+rVV10 forces on displaced atoms in VASP, 4 runs (28 atoms): 725 to 1,016 s each on 16 vCPUs (AMD EPYC).", "r²SCAN+rVV10 relaxation under constant forces in VASP (28 atoms): 826 s on 16 vCPUs (Intel Xeon).", "r²SCAN+rVV10 levels on a fine mesh in VASP (28 atoms): 401 s on 16 vCPUs (Intel Xeon).", "PBEsol relaxation under constant forces in VASP (28 atoms): 207 s on 16 vCPUs (Intel Xeon).", "PBEsol levels on a fine mesh in VASP, 3 runs (28 atoms): 182 to 273 s each on 16 vCPUs (AMD EPYC, Intel Xeon).", "LDA relaxation in VASP, 2 runs (28 atoms): 318 to 412 s each on 16 vCPUs (AMD EPYC).", "LDA forces on displaced atoms in VASP, 2 runs (28 atoms): 562 to 841 s each on 16 vCPUs (AMD EPYC, Intel Xeon).", "LDA permittivity and Born charges by perturbation theory in VASP (28 atoms): 1,195 s on 16 vCPUs (AMD EPYC).", "LDA relaxation under constant forces in VASP (28 atoms): 250 s on 16 vCPUs (AMD EPYC).", "LDA levels on a fine mesh in VASP (28 atoms): 256 s on 16 vCPUs (AMD EPYC).", "HSE06 single point in VASP, 2 runs (28 atoms): 1,307 to 1,321 s each on 32 vCPUs (AMD EPYC, Intel Xeon).", "dielectric-dependent hybrid single point in VASP (28 atoms): 1,133 s on 32 vCPUs (Intel Xeon).", "r²SCAN+rVV10 permittivity and Born charges in finite fields in VASP (28 atoms): 2,567 s on 32 vCPUs (Intel Xeon)."]}